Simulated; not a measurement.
{"formula": "In2Ga17", "space_group": "R-3m", "property": "plasma frequency and Fermi velocity", "method": {"name": "r²SCAN", "program": "The DFT code and BoltzTraP2 26.3.1", "known_error": "In our tests on 28 metals, its plasma frequencies missed the measured ones by 13% in the median and were mostly too high, most of all in the magnets Fe and FeSn, at 1.7 and 2.6 times the measured."}, "notes": ["BoltzTraP2 interpolated the bands from 3588 irreducible k-points. The sums over the Fermi surface are at 300 K, without spin–orbit coupling. The plasma frequency is Drude's, unscreened. All electrons are taken to have one mean free path λ, which isn't calculated. Correlations that make electrons heavier are left out."], "values": {"plasma_frequency_eV": 6.56, "rms_fermi_velocity_1e5_m_per_s": 9.01, "resistivity_times_mean_free_path_1e-16_ohm_m2": 11.0, "lowest_plasma_frequency_eV": 6.55, "highest_plasma_frequency_eV": 6.59, "resistivity_times_mean_free_path_along_best_axis_1e-16_ohm_m2": 10.8, "resistivity_times_mean_free_path_along_worst_axis_1e-16_ohm_m2": 11.1}, "structure": {"cell": {"a": 8.633, "c": 17.17}, "sites": [["In", "6c", 0, 0, 0.3028], ["Ga", "6c", 0, 0, 0.1121], ["Ga", "9d", 0.5, 0, 0.5], ["Ga", "18f", 0.2958, 0, 0], ["Ga", "18h", 0.1359, 0.8641, 0.4498]], "relaxed_in": "r²SCAN", "starting_structure": "a calculated one from the Alexandria database"}, "ground_state": {"method": "r²SCAN", "program": "dft", "energy_above_hull_meV_per_atom": 129, "magnetic_order": "none"}, "notes_on_the_results": {"notes": ["The plasma frequency is 6.55 eV in the ab plane and 6.59 along c, with a root mean square of 6.56. On their own k-mesh, these sums have 0.40 states per eV and atom at the Fermi level.", "The resistivity times λ is 11.1 × 10⁻¹⁶ Ω m² in the ab plane and 10.8 along c, with a harmonic mean of 11.0."]}, "run_times": {"this_property": ["r²SCAN single point with band energies, 13 runs (19 atoms, 175 k-points): from 12 s (bands at 77 k-points) to 3.1 min (bands at 1,196 k-points) on 16 vCPUs, summing to 18 min.", "BoltzTraP2, band interpolation and Boltzmann transport, 5 runs (19 atoms): from 5 s (13 bands, 32 irreducible k-points) to 17 s (14 bands, 1,313 irreducible k-points) on 4 vCPUs (AMD EPYC), summing to 52 s.", "BoltzTraP2, band interpolation and Boltzmann transport (19 atoms, 14 bands, 3,588 irreducible k-points): 66 s on 32 vCPUs (Intel Xeon).", "Together these used 5.6 vCPU-hours."]}}